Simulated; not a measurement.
{"formula": "ScAl3", "space_group": "Pm-3m", "property": "relaxed structure and ground state", "method": {"name": "r²SCAN+D4", "program": "dft", "in_general": "The crystal is relaxed with density functional theory in a plane-wave PAW code, using r²SCAN+D4, with spin. That is r²SCAN, a meta-GGA functional, with the D4 correction for dispersion forces. DFT starts from a learned potential's guess (PET-MAD or PET-OMat) where that lies near the starting structure, and from the starting structure too where the guess goes far. A few collinear magnetic orders are tried wherever a moment survives, and the relaxation keeps the starting symmetry unless such an order lowers it. All this is at 0 K, for perfectly ordered crystals, without zero-point energy, spin–orbit coupling or a Hubbard U. D4 adds an attraction between pairs of atoms, whose strength goes by their elements, their numbers of neighbours and their estimated charges, and a term for triples. For many elements the pairs' strength can change abruptly with the number of neighbours, which put steps of up to 40 meV per atom in the energies of their measured crystals as we scaled the cells. Such steps turned up with Be, Na, Mg, K, Ca, Cr, Mn, Fe, Co, Ni, Rb, Sr, Tc, Ru, Pd, In, Sn, Cs, Ba, Eu, Re, Os, Tl and Pb, though seldom with some of them. Smaller ones, of up to about 7 meV per atom, also turned up with some of the other elements, most often Mo and W."}, "structure": {"cell": {"a": 4.072}, "sites": [["Sc", "1a", 0, 0, 0], ["Al", "3c", 0, 0.5, 0.5]], "relaxed_in": "r²SCAN+D4", "starting_structure": "a calculated one from the Materials Project", "before_relaxation": {"space_group": "Pm-3m", "cell": {"a": 4.088}, "sites": [["Sc", "1a", 0, 0, 0], ["Al", "3c", 0, 0.5, 0.5]]}}, "values": {"volume_Å3_per_atom": 16.87, "density_g_per_cm3": 3.1, "formation_energy_eV_per_atom": -0.485, "band_gap_eV": 0.0, "magnetic_order": "none"}, "notes_on_the_results": {"notes": ["Relaxed ScAl₃: space group Pm-3m, 4 atoms in the primitive cell, 16.87 Å³ per atom, 3.10 g/cm³", "Neighbours: Sc has 12 Al at 2.88 Å [cuboctahedron]. Al has 4 Sc at 2.88 Å and 8 Al at 2.88 Å [cuboctahedron].", "Formation energy: −0.485 eV per atom, from hcp Sc (space group P6_3/mmc, ferromagnetic in r²SCAN+D4, unlike the real metal; the moments lower it by about 40 meV per atom) and fcc Al (space group Fm-3m).", "Magnetism: no moments survive from a start with parallel spins.", "Band gap (r²SCAN+D4): none, so it is a metal. The density of states at the Fermi level, averaged over about 0.1 eV, is 0.29 per eV per atom."]}, "run_times": {"this_calculation": ["r²SCAN+D4 single point, 3 runs (4 atoms): from 1 s (500 k-points, light settings) to 3 s (500 k-points, spin-polarised, light settings) on 4 vCPUs (Intel Xeon), summing to 7 s.", "r²SCAN+D4 relaxation, 2 runs (4 atoms): 6 s (9×9×9 k-mesh, 5 steps) and 12 s (3,456 k-points, 4 steps) on 4 vCPUs (Intel Xeon).", "r²SCAN+D4 single point with band energies (4 atoms, 686 k-points, bands at 140 k-points): 3 s on 4 vCPUs (Intel Xeon).", "Together these used 1.9 vCPU-minutes."]}}